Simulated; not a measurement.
{"reaction": "PMe2(SMe) → PMe2 + SMe", "what": "Loss of SMe from (methanethiolato)dimethylphosphine as a radical, in the gas", "ligands": {"Me": "methyl", "SMe": "methanethiolato"}, "about": "Each species is calculated as one uncharged molecule in vacuum, in its lowest form found, whatever its form in a real solid, liquid or vapour. Molecules are chosen to fill series, and some have never been made.", "series": ["Loss of SMe from MMe2(SMe) as a radical, in the gas", "Loss of X from PMe2X as a radical, in the gas", "Loss of SMe from P(SMe)Z2 as a radical, in the gas"], "method": {"program": "The DFT code, in Gaussian basis sets, with all electrons and scalar relativity (X2C).", "structures": "Shapes, conformers and spins were searched with the learned potential OrbMol-v2. The lowest few of each spin were then relaxed in PBE0-D3(BJ), which also gave the harmonic vibrations. That used x2c-TZVPPall on C and H, and the energies' basis on other atoms.", "energies": "Single points on those structures, each with a search for lower electronic states, in x2c-TZVPPall (quadruple zeta from K on) with added diffuse functions, and with no counterpoise correction. Open shells are unrestricted, and so is a singlet where that lowers it. Each species has the spin that is lowest in ωB97M-V, which is the main method. ωB97M(2) is a double hybrid.", "CCSD(T)": "On restricted Hartree–Fock orbitals, in x2c-TZVPPall, plus MP2's change on going to x2c-QZVPPall with added diffuse functions. Hf to Hg instead have cc-pwCVTZ-PP and cc-pwCVQZ-PP, with core potentials. The valence is correlated, with any shells just under it, and the rest is frozen. It isn't extrapolated to a complete basis.", "thermal_terms": "An ideal gas at 1 bar, of rigid rotors with PBE0-D3(BJ)'s unscaled harmonic vibrations. The entropy of modes under about 100 cm⁻¹ is damped by Grimme's formula. Only one conformer counts, so entropies and free energies of floppy molecules are rough. All the methods share these terms, and the spin–orbit shift.", "charges_and_bond_orders": "Intrinsic charges and spin populations come from the DFT code's own form of intrinsic atomic orbitals, and bond orders are Wiberg–Mayer indices in similar orbitals.", "spin_orbit_coupling": "Only degenerate radicals' first-order lowering is counted, from their PBE0 orbitals, or for a free atom from the DFT code's built-in PBE atom."}, "check_against_measurements": "This reaction counts as unchecked, as the check had too few cases like it. On 36 measured main-group bond enthalpies (nearly all to H, halogens or alkyls, and none of them to Ga or In), ωB97M-V is off by a mean of 10 kJ/mol (3.1%), and passes the marks that were set beforehand.", "check_of_the_search": "Of 139 random reactions that were searched again, with 2.5 times the effort and other random starts, 0 of 263 species and 2 of 32 saddles came out over 4 kJ/mol lower. The largest fall in a barrier was 41 kJ/mol (13%). The reaction enthalpies moved by a mean of 0.1 kJ/mol (0.04%). That leaves out 1 whose repeat hadn't ended.", "products_less_reactants": {"enthalpy_at_298_K_kJ_per_mol": {"ωB97M-V": 281.6, "PBE0-D3(BJ)": 274.0, "r²SCAN-D4": 264.7, "ωB97M(2)": 282.9, "CCSD(T)": 275.5}, "agreement": "The 5 values agree on its sign. They span 18 kJ/mol, or 6% of ωB97M-V's.", "its_parts_kJ_per_mol": {"ωB97M-V electronic energy": 296.1, "spin–orbit shift": -2.2, "PBE0-D3(BJ) zero-point energy": -14.7, "heating to 298 K": 2.4}, "PBE0-D3(BJ)_entropy_at_298_K_J_per_mol_K": 164, "ωB97M-V_Gibbs_energy_at_1_bar_kJ_per_mol": {"298 K": 233, "500 K": 198, "700 K": 164}, "D3(BJ)_dispersion's_part_of_PBE0's_value_kJ_per_mol": 11.7}, "the_broken_bond_in_PBE0-D3(BJ)": {"ligand": "SMe", "distances_Å": {"P–S": 2.112}, "bond_order": 0.98, "relaxed_force_constant_N_per_m": 230, "ligand's_intrinsic_charge_e": -0.14, "ligand's_Bader_charge_e": -0.39, "electronic_energy_to_part_the_unrelaxed_fragments_kJ_per_mol": 290, "their_relaxation_afterwards_kJ_per_mol": {"the rest": -1, "the ligand": -1}}, "ceilings_on_the_rate": {"method": "A rough ceiling, as no path was searched: the equilibrium constant, times the rate at which the two products would rejoin if every collision of hard spheres 5 Å across did so, and at most kT/h. A barrier to rejoining, a change of spin or the need to line up makes the real rate lower, perhaps by powers of ten. It's the forward rate alone, in the high-pressure limit, so a small molecule at a reactor's pressure can be far slower, and a surface far faster. The rates aren't checked against measurements, and an error of 10 kJ/mol changes one 8-fold at 300 °C. The methods share their entropies, whose error can be tenfold too, and isn't in the spread.", "200 °C": {"log10_of_the_rate_per_s": {"ωB97M-V": -12.5, "PBE0-D3(BJ)": -11.7, "r²SCAN-D4": -10.7, "ωB97M(2)": -12.7, "CCSD(T)": -11.9}, "spread_across_methods_in_powers_of_ten": 2.0, "in_ωB97M-V": {"set_by": "the products' parting", "ΔH_kJ_per_mol": 281, "log10_of_the_prefactor_of_exp(−ΔH/RT)_per_s": 18.5}}, "300 °C": {"log10_of_the_rate_per_s": {"ωB97M-V": -7.1, "PBE0-D3(BJ)": -6.4, "r²SCAN-D4": -5.6, "ωB97M(2)": -7.2, "CCSD(T)": -6.6}, "spread_across_methods_in_powers_of_ten": 1.7, "in_ωB97M-V": {"set_by": "the products' parting", "ΔH_kJ_per_mol": 280, "log10_of_the_prefactor_of_exp(−ΔH/RT)_per_s": 18.4}}, "400 °C": {"log10_of_the_rate_per_s": {"ωB97M-V": -3.3, "PBE0-D3(BJ)": -2.7, "r²SCAN-D4": -2.0, "ωB97M(2)": -3.4, "CCSD(T)": -2.8}, "spread_across_methods_in_powers_of_ten": 1.4, "in_ωB97M-V": {"set_by": "the products' parting", "ΔH_kJ_per_mol": 279, "log10_of_the_prefactor_of_exp(−ΔH/RT)_per_s": 18.3}}}, "species": [{"species": "PMe2(SMe)", "name": "(methanethiolato)dimethylphosphine", "formula": "C3H9PS", "spin": "singlet", "starts_relaxed": {"by the learned potential": 24, "by DFT, until clearly higher": 2}, "in_PBE0-D3(BJ)": {"bonds_to_the_centre": [{"ligand": "Me", "count": 2, "distances_Å": {"P–C": 1.84}, "bond_order": 0.97, "relaxed_force_constant_N_per_m": 283, "ligand's_intrinsic_charge_e": -0.18}, {"ligand": "SMe", "count": 1, "distances_Å": {"P–S": 2.112}, "bond_order": 0.98, "relaxed_force_constant_N_per_m": 230, "ligand's_intrinsic_charge_e": -0.14}], "angles_degrees": {"C–P–C": [99], "C–P–S": [99, 102]}, "centre's_charge_e": {"intrinsic": 0.49, "Bader": 1.38}, "dipole_moment_D": 0.68, "highest_filled_level_eV": -6.46, "orbital_gap_eV": 6.23, "zero_point_energy_kJ_per_mol": 301.1, "entropy_at_298_K_J_per_mol_K": 373, "strongest_harmonic_infrared_bands_[cm⁻¹,km/mol]": [[899, 23], [967, 30], [1461, 30], [3044, 26], [3064, 25]], "atoms_Å": "P 0.000 0.000 0.000; C 0.645 0.650 1.596; H -0.020 0.344 2.403; H 1.630 0.213 1.779; H 0.729 1.738 1.596; C 1.140 0.873 -1.148; H 1.154 1.952 -0.980; H 0.838 0.675 -2.176; H 2.148 0.480 -0.998; C -3.009 -0.085 -0.210; S -1.724 1.188 -0.277; H -3.950 0.415 -0.436; H -3.073 -0.530 0.781; H -2.825 -0.858 -0.953"}}, {"species": "PMe2", "name": "dimethylphosphorus", "formula": "C2H6P", "spin": "doublet", "⟨S²⟩_in_ωB97M-V": 0.753, "starts_relaxed": {"by the learned potential": 16, "by DFT, until clearly higher": 1}, "in_PBE0-D3(BJ)": {"bonds_to_the_centre": [{"ligand": "Me", "count": 2, "distances_Å": {"P–C": 1.839}, "bond_order": 1.02, "relaxed_force_constant_N_per_m": 285, "ligand's_intrinsic_charge_e": -0.17}], "angles_degrees": {"C–P–C": [98]}, "centre's_charge_e": {"intrinsic": 0.34, "Bader": 1.01}, "centre's_intrinsic_spin_population": 0.97, "dipole_moment_D": 1.52, "highest_filled_level_eV": -5.94, "orbital_gap_eV": 3.81, "zero_point_energy_kJ_per_mol": 193.1, "entropy_at_298_K_J_per_mol_K": 293, "strongest_harmonic_infrared_bands_[cm⁻¹,km/mol]": [[718, 21], [967, 27], [1459, 22], [3030, 22], [3103, 15]], "atoms_Å": "P 0.000 0.000 0.000; C 0.549 -0.385 -1.713; H -0.306 -0.633 -2.349; H 1.062 0.476 -2.142; H 1.233 -1.237 -1.720; C -0.792 -1.613 0.393; H -1.197 -1.593 1.405; H -0.068 -2.429 0.323; H -1.608 -1.826 -0.304"}}, {"species": "SMe", "name": "methanethiyl radical", "formula": "CH3S", "smiles": "C[S]", "spin": "doublet", "⟨S²⟩_in_ωB97M-V": 0.753}], "run_times": ["search over shapes, conformers and spins, with the learned potential OrbMol-v2, 3 runs (5 to 14 atoms): 11 to 27 s each on 4 vCPUs (AMD EPYC, Intel Xeon).", "PBE0-D3(BJ) relaxations and vibrations, in the DFT code, 3 runs (5 to 14 atoms): 32 to 131 s each on 4 vCPUs (AMD EPYC).", "single points in four functionals, with PBE0's charges and bond orders, in the DFT code, 3 runs (5 to 14 atoms): 24 to 94 s each on 4 vCPUs (AMD EPYC).", "CCSD(T) in a triple-zeta basis, and MP2 in a quadruple-zeta one, in the DFT code (14 atoms): 53 s on 16 vCPUs (AMD EPYC).", "CCSD(T) in a triple-zeta basis, and MP2 in a quadruple-zeta one, in the DFT code (9 atoms): 36 s on 8 vCPUs (AMD EPYC).", "CCSD(T) in a triple-zeta basis, and MP2 in a quadruple-zeta one, in the DFT code (5 atoms): 15 s on 4 vCPUs (AMD EPYC).", "PBE0-D3(BJ) single points of the two unrelaxed fragments, in the DFT code (5 atoms): 8 s on 4 vCPUs (AMD EPYC)."]}